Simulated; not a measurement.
{"formula": "CsMgInAs2", "space_group": "C2/m", "property": "band gap", "method": {"name": "HSE06, without phonons or spin–orbit coupling, but for the values that name the coupling", "program": "dft", "known_error": "In our tests on 150 semiconductors to which it gave 1 to 4 eV, HSE06 missed the measured gap by 0.3 eV on average, and was up to about 1 eV too narrow in ionic ones."}, "notes": ["In our tests on 16 gaps under 4 eV, HSE06 with the coupling was 0.2 eV narrower than measured on average, and it can be 1 eV narrower in an ionic crystal.", "Coordinates of k are in the reciprocal axes of the conventional cell."], "structure": {"cell": {"a": 14.066, "b": 4.417, "c": 10.387, "beta": 98.34}, "sites": [["Cs", "4i", 0.1503, 0, 0.1548], ["Mg", "4i", 0.1816, 0, 0.5661], ["In", "4i", 0.4484, 0, 0.3238], ["As", "4i", 0.1232, 0, 0.7991], ["As", "4i", 0.3707, 0, 0.5612]], "relaxed_in": "r²SCAN+rVV10", "starting_structure": "a calculated one from the Alexandria database"}, "values": {"band_gap_eV": 1.38, "gap_type": "indirect, but nearly direct", "valence_top_at": "zone-boundary point k = (0, 0, 0.5)", "conduction_bottom_at": "Γ", "least_direct_gap_eV": 1.4, "least_direct_gap_at": "Γ", "band_gap_with_spin_orbit_eV": 1.31}, "ground_state": {"method": "r²SCAN+rVV10", "program": "dft", "energy_above_hull_meV_per_atom": 0, "band_gap_eV": 1.07, "magnetic_order": "none"}, "notes_on_the_results": {"notes": ["The gap with spin–orbit coupling is HSE06's, less the 0.07 eV that the coupling takes from the gap in r²SCAN on this structure."]}, "run_times": {"this_property": ["HSE06 single point with band energies (10 atoms, 48 k-points, bands at 1 k-point): 12 s on 16 vCPUs (AMD EPYC).", "r²SCAN single point, 2 runs (10 atoms): 10 s (30 k-points) and 27 s (120 k-points) on 4 vCPUs (Intel Xeon).", "r²SCAN single point with band energies (10 atoms, 30 k-points, bands at 77 k-points): 19 s on 16 vCPUs (AMD EPYC).", "r²SCAN single point with band energies (10 atoms, 30 k-points, bands at 20 k-points): 17 s on 4 vCPUs (Intel Xeon).", "r²SCAN+SOC single point with band energies (10 atoms, 30 k-points, with a search for the band edges over many further k-points): 8 s on 16 vCPUs (AMD EPYC).", "Together these used 14 vCPU-minutes.", "Of these, the runs added for a study of the band edges with spin–orbit coupling (methods run: r²SCAN, r²SCAN+SOC) used 11 vCPU-minutes.", "A calculation may also rest on runs that weren't added for it."]}}